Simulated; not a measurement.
{"material": "RuGa on GaN(000-1)", "family": "contacts to nitride semiconductors", "design": {"semiconductor": "GaN", "face": "(000-1)", "contact": "RuGa"}, "name": "RuGa on GaN(000-1)", "semiconductor": "GaN", "semiconductor_face": "(000-1)", "contact": "RuGa", "contact_structure": "relaxed from COD 1523920", "contact_space_group": "Pm-3m", "spin": "none, so any magnetic order is left out", "terminating_element": null, "segregated_element": null, "method": "Periodic cells of alternating semiconductor and contact, each with two interfaces and its own orientation of the contact, which takes the strain. The learned potential PET-MAD chose each cell's endings and arrangement. Our DFT code then relaxed all but the semiconductor's middle in r²SCAN (PAW, 480 eV). A barrier joins r²SCAN's Fermi level to the bulk's HSE06 band edges through the electrostatic potential in that middle, with spin–orbit coupling in the valence edge. It is the named face's, and the interface energy is the mean of that face's and the opposite one's. The interface energy is against the bulk semiconductor and the strained contact, whose strain energy is the learned potential's, at the chemical potentials given, which are in the middle of any range that is left free, and against the pure element for any added atoms. That with no reservoir has each cell at the potentials that favour it least, of those that the two crystals allow. A relaxation has settled once its forces are under 0.12 eV/Å and the next step promises under 0.03 eV, or once they are under 0.35 eV/Å and two steps have gained under 0.03 eV.", "check_against_measurements": {"summary": "This method failed its comparison with measurements on such contacts. Against published electron barriers of 13 contacts on GaN and AlN, it was 1.16 eV off (root mean square), though studies of n-type and p-type layers differ by more than that among themselves. Within one study, the difference between two contacts was 1.00 eV off, which is worse than the 0.42 eV of predicting none. AlGaN₂, BN, most compounds and interface energies are unchecked. That comparison came before the search was made to favour stoichiometric faces, and a rerun of most of its cases was still worse than predicting none. The calculated gaps of GaN and AlN are 3.15 and 5.61 eV, against a measured 3.43 (Liu et al., MRS Proceedings) and 6.02 (Physical Review B 82, 075208, 2010). So these values are this method's, and aren't known to be a real contact's.", "properties": {}}, "notes": ["with one cell, the barrier is that of the arrangement found, and another search could give a different one", "on this polar face the barrier is rough, as the potential's slope in the semiconductor's middle is followed in a straight line to the face", "every interface is clean and at 0 K; the search lets the outer 3 to 4 Å of each crystal mix, which for a reactive metal can take up most or all of the contact, as that may be only 11 Å thick", "the search is short and can miss the lowest arrangement, and the barriers have no image lowering or band bending", "the k-mesh is shifted to leave out the zone's centre, so states at a band's very edge aren't sampled; a negative barrier means that the Fermi level lies in the band, and its size is rough", "VASP supplied the band edges' small steps from the k-mesh to the true extrema, and the spin–orbit shift", "in choosing the cells, any more or less N than a stoichiometric face has was priced at whichever end of the semiconductor's range of chemical potentials favours it least", "the search could add or remove outer atoms, so the element that meets the contact needn't be the one that usually ends this face"], "electron_barrier_eV": 1.63, "hole_barrier_eV": 1.53, "hse06_band_gap_eV": 3.15, "interface_energy_J_per_m2": 1.8, "interface_energy_with_no_reservoir_J_per_m2": 2.06, "values_are": "means over the cells", "cells_without_a_result": 0, "barrier_standard_error_eV": 0.27, "barrier_standard_error_is": "from the 0.27 eV by which such a contact's cells usually scatter", "chemical_potentials_against_the_elements_eV": {"Ga": -0.32, "N": -0.98, "Ru": -0.32}, "cells": [{"contact_face": "(111)", "contact_strains_percent": [-0.5, -0.5], "area_angstrom2": 61.6, "formula": "Ga96N63Ru27", "electron_barrier_eV": 1.63, "hole_barrier_eV": 1.53, "interface_energy_J_per_m2": 1.8, "rough_electron_barrier_at_the_opposite_face_eV": 1.39, "k_mesh": [4, 4, 1], "largest_force_eV_per_angstrom": 0.074, "relaxation_settled": true, "thickest_mixed_layer_angstrom": 0.0, "contact_atoms": 59, "contact_atoms_over_3.6_angstrom_from_the_semiconductors": 43, "structure_from_the_learned_potential": {"lattice_angstrom": [[6.377, 5.523, 0.0], [-7.971, 2.761, 0.0], [-2.507, 1.041, 37.706]], "species": ["Ru", "Ru", "Ru", "Ru", "Ga", "Ga", "Ga", "Ga", "Ru", "Ru", "Ru", "Ru", "Ga", "Ga", "Ga", "Ga", "Ga", "Ga", "Ga", "Ga", "Ga", "Ga", "Ga", "N", "N", "N", "N", "N", "N", "N", "Ga", "Ga", "Ga", "Ga", "Ga", "Ga", "Ga", "N", "N", "N", "N", "N", "N", "N", "Ga", "Ga", "Ga", "Ga", "Ga", "Ga", "Ga", "N", "N", "N", "N", "N", "N", "N", "Ga", "Ga", "Ga", "Ga", "Ga", "Ga", "Ga", "N", "N", "N", "N", "N", "N", "N", "Ga", "Ga", "Ga", "Ga", "Ga", "Ga", "Ga", "N", "N", "N", "N", "N", "N", "N", "Ga", "Ga", "Ga", "Ga", "Ga", "Ga", "Ga", "N", "N", "N", "N", "N", "N", "N", "Ga", "Ga", "Ga", "Ga", "Ga", "Ga", "Ga", "N", "N", "N", "N", "N", "N", "N", "Ga", "Ga", "Ga", "Ga", "Ga", "Ga", "Ga", "N", "N", "N", "N", "N", "N", "N", "Ga", "Ga", "Ga", "Ga", "Ga", "Ga", "Ga", "N", "N", "N", "N", "N", "N", "N", "Ga", "Ga", "Ga", "Ga", "Ga", "Ru", "Ru", "Ru", "Ga", "Ga", "Ga", "Ga", "Ru", "Ru", "Ru", "Ru", "Ga", "Ga", "Ga", "Ga", "Ru", "Ru", "Ru", "Ru", "Ga", "Ga", "Ga", "Ga", "Ru", "Ru", "Ru", "Ru", "Ga", "Ga", "Ga", "Ga", "Ru", "Ru", "Ru", "Ru", "Ga", "Ga", "Ga", "Ga"], "cartesian_positions_angstrom": [[0.005, 5.508, -15.385], [-3.159, 2.737, -15.307], [4.002, 4.151, -15.312], [0.784, 1.357, -15.309], [2.425, 5.954, -14.431], [-1.585, 7.378, -14.424], [-0.812, 3.194, -14.424], [-4.772, 4.589, -14.441], [-5.505, 2.283, -13.499], [-2.41, 5.107, -13.499], [1.572, 3.617, -13.501], [-1.581, 0.91, -13.15], [0.008, 5.509, -12.96], [3.923, 4.115, -12.832], [0.861, 1.316, -12.829], [-3.163, 2.82, -12.826], [-4.898, 2.719, -10.849], [-3.098, 5.436, -10.848], [1.62, 2.877, -10.849], [-1.59, 2.662, -10.7], [-0.085, 0.042, -10.703], [3.271, 5.568, -10.703], [-0.001, 5.519, -10.498], [-3.219, 3.625, -10.109], [-6.406, 3.729, -10.11], [3.249, 3.677, -10.108], [-1.603, 6.474, -10.057], [-0.026, 3.653, -10.055], [1.629, 6.427, -10.056], [-1.595, 0.916, -9.892], [-3.199, 3.672, -8.139], [-6.377, 3.691, -8.14], [3.2, 3.672, -8.139], [-0.005, 3.654, -8.082], [-1.612, 6.457, -8.083], [1.618, 6.446, -8.082], [-1.594, 0.917, -7.985], [-0.0, 5.519, -7.491], [-4.789, 2.764, -7.48], [-3.191, 5.51, -7.479], [1.603, 2.759, -7.479], [-7.949, 2.762, -7.439], [-1.61, 2.774, -7.439], [3.181, 5.497, -7.439], [-4.784, 2.765, -5.517], [-3.191, 5.518, -5.517], [-1.599, 2.771, -5.49], [0.001, 5.522, -5.518], [0.013, -0.002, -5.49], [1.599, 2.759, -5.517], [3.182, 5.511, -5.49], [-6.371, 3.684, -4.87], [3.189, 3.673, -4.87], [-3.195, 3.683, -4.87], [-1.595, 6.436, -4.877], [-1.594, 0.919, -4.874], [0.006, 3.682, -4.877], [1.59, 6.445, -4.877], [-6.377, 3.682, -2.917], [3.188, 3.682, -2.917], [-3.188, 3.682, -2.917], [-1.594, 6.443, -2.917], [-1.594, 0.92, -2.917], [0.0, 3.682, -2.917], [1.594, 6.443, -2.917], [-4.783, 2.761, -2.277], [-3.188, 5.522, -2.277], [-1.594, 2.761, -2.277], [0.0, 5.522, -2.277], [0.0, 0.0, -2.277], [1.594, 2.761, -2.277], [3.188, 5.522, -2.277], [-4.783, 2.761, -0.32], [-3.188, 5.522, -0.32], [-1.594, 2.761, -0.32], [0.0, 5.522, -0.32], [0.0, 0.0, -0.32], [1.594, 2.761, -0.32], [3.188, 5.522, -0.32], [-6.377, 3.682, 0.32], [3.188, 3.682, 0.32], [-3.188, 3.682, 0.32], [-1.594, 6.443, 0.32], [-1.594, 0.92, 0.32], [0.0, 3.682, 0.32], [1.594, 6.443, 0.32], [-6.377, 3.682, 2.277], [3.188, 3.682, 2.277], [-3.188, 3.682, 2.277], [-1.594, 6.443, 2.277], [-1.594, 0.92, 2.277], [0.0, 3.682, 2.277], [1.594, 6.443, 2.277], [-4.783, 2.761, 2.917], [-3.188, 5.522, 2.917], [-1.594, 2.761, 2.917], [0.0, 5.522, 2.917], [0.0, 0.0, 2.917], [1.594, 2.761, 2.917], [3.188, 5.522, 2.917], [-4.776, 2.764, 4.871], [-3.184, 5.52, 4.862], [-1.598, 2.764, 4.865], [0.0, 5.525, 4.872], [-0.004, 0.006, 4.87], [1.593, 2.761, 4.87], [3.191, 5.53, 4.863], [-6.375, 3.676, 5.502], [3.196, 3.686, 5.487], [-3.182, 3.686, 5.528], [-1.6, 6.448, 5.503], [-1.599, 0.929, 5.518], [-0.009, 3.678, 5.503], [1.598, 6.445, 5.504], [3.212, 3.694, 7.426], [-6.361, 3.672, 7.452], [-1.606, 6.452, 7.452], [-0.025, 3.672, 7.454], [-1.614, 0.934, 7.474], [1.602, 6.448, 7.461], [-3.178, 3.686, 7.493], [1.61, 2.775, 8.01], [-0.012, 5.52, 8.038], [-0.014, 0.016, 8.08], [-4.766, 2.767, 8.111], [3.185, 5.509, 8.11], [-3.188, 5.531, 8.139], [-1.602, 2.752, 8.189], [1.666, 2.797, 9.915], [0.04, 5.55, 9.967], [-0.039, 0.036, 10.019], [3.087, 5.511, 10.082], [-4.752, 2.716, 10.09], [-3.189, 5.568, 10.104], [-1.599, 2.735, 10.194], [-6.374, 3.715, 10.518], [0.062, 3.672, 10.598], [1.547, 6.445, 10.674], [-1.539, 6.486, 10.636], [3.18, 3.665, 10.795], [-1.668, 0.846, 10.794], [-3.174, 3.715, 10.814], [-6.337, 4.155, 12.347], [0.625, 3.897, 12.418], [-0.986, 6.704, 12.472], [4.372, 5.641, 12.611], [-3.147, 4.287, 12.688], [3.012, 3.365, 13.081], [0.107, 0.405, 13.932], [-0.934, 4.797, 13.97], [1.558, 5.223, 14.482], [-1.602, 2.396, 14.488], [-2.737, 6.515, 14.554], [-5.567, 3.79, 14.672], [3.858, 5.714, 15.164], [-3.286, 4.188, 15.271], [0.745, 2.871, 15.31], [-0.171, 6.967, 15.369], [-0.114, 0.619, 16.422], [-4.126, 1.934, 16.233], [3.083, 3.334, 16.226], [-0.864, 4.668, 16.446], [1.542, 5.173, 17.119], [-2.51, 6.556, 17.108], [-1.745, 2.404, 17.116], [-5.663, 3.793, 17.184], [3.885, 5.631, 18.003], [-0.091, 7.006, 18.013], [0.69, 2.873, 17.99], [-3.291, 4.253, 18.017], [-0.898, 4.713, 18.93], [3.087, 3.331, 18.884], [-4.085, 1.945, 18.897], [-0.109, 0.569, 18.925], [1.495, 5.169, 19.751], [-2.501, 6.551, 19.731], [-1.701, 2.407, 19.755], [-5.68, 3.792, 19.777], [-3.291, 4.238, 20.648], [0.691, 2.872, 20.649], [-0.094, 7.015, 20.649], [3.869, 5.636, 20.649], [-0.898, 4.706, 21.536], [3.077, 3.327, 21.508], [-4.092, 1.949, 21.557], [-0.104, 0.572, 21.532]]}, "structure_relaxed_in_r2scan": {"lattice_angstrom": [[6.377, 5.523, 0.0], [-7.971, 2.761, 0.0], [-2.432, 1.049, 37.706]], "species": ["Ru", "Ru", "Ru", "Ru", "Ga", "Ga", "Ga", "Ga", "Ru", "Ru", "Ru", "Ru", "Ga", "Ga", "Ga", "Ga", "Ga", "Ga", "Ga", "Ga", "Ga", "Ga", "Ga", "N", "N", "N", "N", "N", "N", "N", "Ga", "Ga", "Ga", "Ga", "Ga", "Ga", "Ga", "N", "N", "N", "N", "N", "N", "N", "Ga", "Ga", "Ga", "Ga", "Ga", "Ga", "Ga", "N", "N", "N", "N", "N", "N", "N", "Ga", "Ga", "Ga", "Ga", "Ga", "Ga", "Ga", "N", "N", "N", "N", "N", "N", "N", "Ga", "Ga", "Ga", "Ga", "Ga", "Ga", "Ga", "N", "N", "N", "N", "N", "N", "N", "Ga", "Ga", "Ga", "Ga", "Ga", "Ga", "Ga", "N", "N", "N", "N", "N", "N", "N", "Ga", "Ga", "Ga", "Ga", "Ga", "Ga", "Ga", "N", "N", "N", "N", "N", "N", "N", "Ga", "Ga", "Ga", "Ga", "Ga", "Ga", "Ga", "N", "N", "N", "N", "N", "N", "N", "Ga", "Ga", "Ga", "Ga", "Ga", "Ga", "Ga", "N", "N", "N", "N", "N", "N", "N", "Ga", "Ga", "Ga", "Ga", "Ga", "Ru", "Ru", "Ru", "Ga", "Ga", "Ga", "Ga", "Ru", "Ru", "Ru", "Ru", "Ga", "Ga", "Ga", "Ga", "Ru", "Ru", "Ru", "Ru", "Ga", "Ga", "Ga", "Ga", "Ru", "Ru", "Ru", "Ru", "Ga", "Ga", "Ga", "Ga", "Ru", "Ru", "Ru", "Ru", "Ga", "Ga", "Ga", "Ga"], "cartesian_positions_angstrom": [[-0.028, 5.506, -15.396], [-3.19, 2.71, -15.32], [3.968, 4.15, -15.324], [0.743, 1.358, -15.322], [2.411, 5.951, -14.462], [-1.619, 7.384, -14.456], [-0.848, 3.189, -14.453], [-4.799, 4.574, -14.44], [-5.554, 2.26, -13.546], [-2.441, 5.102, -13.573], [1.552, 3.63, -13.558], [-1.589, 0.908, -13.186], [-0.037, 5.48, -12.962], [3.899, 4.103, -12.823], [0.857, 1.334, -12.826], [-3.197, 2.816, -12.828], [-4.878, 2.725, -10.842], [-3.092, 5.449, -10.859], [1.625, 2.874, -10.85], [-1.592, 2.669, -10.698], [-0.073, 0.052, -10.699], [3.281, 5.57, -10.708], [0.011, 5.528, -10.52], [-3.208, 3.645, -10.099], [-6.389, 3.728, -10.1], [3.247, 3.679, -10.102], [-1.596, 6.486, -10.063], [-0.022, 3.656, -10.063], [1.644, 6.432, -10.059], [-1.586, 0.923, -9.886], [-3.194, 3.679, -8.133], [-6.371, 3.695, -8.133], [3.205, 3.677, -8.137], [-0.003, 3.659, -8.093], [-1.606, 6.464, -8.093], [1.626, 6.449, -8.091], [-1.589, 0.921, -7.989], [0.005, 5.524, -7.496], [-4.783, 2.767, -7.476], [-3.185, 5.517, -7.475], [1.606, 2.765, -7.476], [-7.944, 2.766, -7.436], [-1.604, 2.78, -7.436], [3.186, 5.502, -7.435], [-4.781, 2.765, -5.516], [-3.188, 5.52, -5.516], [-1.597, 2.773, -5.49], [0.003, 5.523, -5.523], [0.015, -0.0, -5.49], [1.601, 2.762, -5.516], [3.184, 5.513, -5.49], [-6.369, 3.687, -4.868], [3.192, 3.675, -4.868], [-3.192, 3.685, -4.868], [-1.591, 6.438, -4.875], [-1.592, 0.921, -4.871], [0.008, 3.686, -4.875], [1.591, 6.446, -4.875], [-6.377, 3.682, -2.917], [3.188, 3.682, -2.917], [-3.188, 3.682, -2.917], [-1.594, 6.443, -2.917], [-1.594, 0.92, -2.917], [0.0, 3.682, -2.917], [1.594, 6.443, -2.917], [-4.783, 2.761, -2.277], [-3.188, 5.522, -2.277], [-1.594, 2.761, -2.277], [0.0, 5.522, -2.277], [0.0, 0.0, -2.277], [1.594, 2.761, -2.277], [3.188, 5.522, -2.277], [-4.783, 2.761, -0.32], [-3.188, 5.522, -0.32], [-1.594, 2.761, -0.32], [0.0, 5.522, -0.32], [0.0, 0.0, -0.32], [1.594, 2.761, -0.32], [3.188, 5.522, -0.32], [-6.377, 3.682, 0.32], [3.188, 3.682, 0.32], [-3.188, 3.682, 0.32], [-1.594, 6.443, 0.32], [-1.594, 0.92, 0.32], [0.0, 3.682, 0.32], [1.594, 6.443, 0.32], [-6.377, 3.682, 2.277], [3.188, 3.682, 2.277], [-3.188, 3.682, 2.277], [-1.594, 6.443, 2.277], [-1.594, 0.92, 2.277], [0.0, 3.682, 2.277], [1.594, 6.443, 2.277], [-4.783, 2.761, 2.917], [-3.188, 5.522, 2.917], [-1.594, 2.761, 2.917], [0.0, 5.522, 2.917], [0.0, 0.0, 2.917], [1.594, 2.761, 2.917], [3.188, 5.522, 2.917], [-4.782, 2.762, 4.873], [-3.19, 5.519, 4.865], [-1.605, 2.763, 4.867], [-0.006, 5.524, 4.876], [-0.01, 0.005, 4.872], [1.587, 2.76, 4.874], [3.184, 5.528, 4.867], [-6.38, 3.676, 5.502], [3.191, 3.684, 5.488], [-3.189, 3.686, 5.527], [-1.607, 6.448, 5.502], [-1.605, 0.929, 5.516], [-0.015, 3.677, 5.502], [1.592, 6.445, 5.505], [3.2, 3.693, 7.43], [-6.374, 3.671, 7.455], [-1.618, 6.452, 7.452], [-0.036, 3.672, 7.455], [-1.626, 0.933, 7.474], [1.592, 6.448, 7.462], [-3.19, 3.684, 7.492], [1.597, 2.774, 8.008], [-0.024, 5.521, 8.033], [-0.026, 0.015, 8.079], [-4.778, 2.768, 8.112], [3.172, 5.509, 8.106], [-3.199, 5.529, 8.134], [-1.613, 2.752, 8.185], [1.65, 2.795, 9.916], [0.016, 5.55, 9.964], [-0.06, 0.031, 10.018], [3.07, 5.507, 10.087], [-4.768, 2.714, 10.098], [-3.211, 5.566, 10.101], [-1.622, 2.739, 10.188], [-6.396, 3.715, 10.524], [0.041, 3.672, 10.589], [1.527, 6.441, 10.677], [-1.561, 6.485, 10.643], [3.162, 3.666, 10.774], [-1.684, 0.851, 10.789], [-3.193, 3.719, 10.825], [-6.363, 4.13, 12.353], [0.572, 3.909, 12.409], [-1.008, 6.696, 12.477], [4.396, 5.69, 12.625], [-3.171, 4.286, 12.705], [2.96, 3.366, 13.118], [0.106, 0.377, 13.985], [-0.961, 4.8, 14.013], [1.53, 5.197, 14.501], [-1.579, 2.382, 14.47], [-2.731, 6.511, 14.551], [-5.554, 3.813, 14.669], [3.85, 5.713, 15.158], [-3.255, 4.156, 15.312], [0.74, 2.858, 15.36], [-0.12, 6.985, 15.417], [-0.092, 0.609, 16.463], [-4.105, 1.925, 16.238], [3.111, 3.329, 16.186], [-0.825, 4.68, 16.479], [1.588, 5.158, 17.118], [-2.49, 6.55, 17.118], [-1.722, 2.4, 17.121], [-5.624, 3.795, 17.187], [3.928, 5.632, 17.999], [-0.065, 7.001, 18.013], [0.704, 2.866, 18.018], [-3.248, 4.25, 18.017], [-0.863, 4.717, 18.952], [3.118, 3.327, 18.844], [-4.053, 1.94, 18.866], [-0.071, 0.56, 18.949], [1.533, 5.162, 19.755], [-2.481, 6.546, 19.73], [-1.661, 2.407, 19.755], [-5.645, 3.797, 19.779], [-3.257, 4.229, 20.632], [0.729, 2.872, 20.658], [-0.055, 7.02, 20.602], [3.903, 5.64, 20.632], [-0.858, 4.716, 21.528], [3.118, 3.326, 21.481], [-4.058, 1.943, 21.529], [-0.061, 0.572, 21.533]]}}], "notes_on_the_results": {"notes": ["the search could add or remove atoms at the chemical potentials given, as if from a reservoir, and the interface energy includes what that gained; had the two crystals been their only source, with pure elements left over, the same cells would give 2.06 J/m², or less if those elements reacted in turn"]}, "run_times": ["structure search with the learned potential PET-MAD (186 atoms): 1,072 s on 16 vCPUs (AMD EPYC).", "r²SCAN relaxation in our DFT code (186 atoms): 226 s on 16 vCPUs (AMD EPYC).", "r²SCAN single point in our DFT code (186 atoms): 2,111 s on 16 vCPUs (Intel Xeon)."]}